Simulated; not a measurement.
{"formula": "CrNi12Si3", "space_group": "P4/mmm", "property": "electric field gradients and quadrupole couplings", "method": {"name": "r²SCAN", "program": "our DFT code", "known_error": "In our tests on 74 crystals, none a known magnet or with a U, 83 quadrupole couplings lay typically 10% from the measured ones, but small ones can be far off, and in four salts with nearly degenerate d orbitals Fe's Mössbauer splittings were mostly 1.6 to 3 times too large."}, "notes": ["The gradients are for atoms at rest. Vzz is the tensor's principal value of largest size. A coupling is the size of eQVzz/h, for the isotope's tabulated quadrupole moment Q (Stone, IAEA, INDC(NDS)-0833, 2021). A site's number counts its element's sites in the structure's order.", "The gradients are those of the magnetic state, whose order, uneven filling of the orbitals or slight distortion can give a site a gradient or an asymmetry that the structure's symmetry forbids. Where it makes a site's atoms differ, the largest is given. An NQR line leaves out the hyperfine field of that order, which would split it.", "The remaining notes are on the crystal's structure and ground state.", "r²SCAN puts the magnetic metals Cr, Fe and Co too low in energy beside many of their compounds, so one that has been made can seem unstable, most of all where that element is among its competing phases.", "r²SCAN can give a metal moments that are too large, or that the real one lacks, and can choose the wrong order."], "caution": "Some of these results are doubtful; see the notes after them.", "structure": {"cell": {"a": 3.481, "c": 13.895}, "sites": [["Cr", "1a", 0, 0, 0], ["Ni", "1c", 0.5, 0.5, 0], ["Ni", "1d", 0.5, 0.5, 0.5], ["Ni", "2h", 0.5, 0.5, 0.2523], ["Ni", "4i", 0, 0.5, 0.1281], ["Ni", "4i", 0, 0.5, 0.3758], ["Si", "1b", 0, 0, 0.5], ["Si", "2g", 0, 0, 0.2521]], "relaxed_in": "r²SCAN", "starting_structure": "a calculated one from the Alexandria database"}, "values": {"sites": {"Cr": {"Vzz_1e21_V_per_m2": 2.17, "asymmetry": 0.0, "Vzz_axis": "along c", "isotope": "53Cr", "quadrupole_coupling_size_MHz": 7.87, "highest_NQR_line_MHz": 3.94}, "Ni1": {"Vzz_1e21_V_per_m2": -2.45, "asymmetry": 0.0, "isotope": "61Ni", "quadrupole_coupling_size_MHz": 9.6, "highest_NQR_line_MHz": 4.8}, "Ni2": {"Vzz_1e21_V_per_m2": -5.18, "asymmetry": 0.0, "isotope": "61Ni", "quadrupole_coupling_size_MHz": 20.3, "highest_NQR_line_MHz": 10.2}, "Ni3": {"Vzz_1e21_V_per_m2": -4.76, "asymmetry": 0.0, "isotope": "61Ni", "quadrupole_coupling_size_MHz": 18.7, "highest_NQR_line_MHz": 9.33}, "Ni4": {"Vzz_1e21_V_per_m2": -3.5, "asymmetry": 0.41, "isotope": "61Ni", "quadrupole_coupling_size_MHz": 13.7, "highest_NQR_line_MHz": 7.05}, "Ni5": {"Vzz_1e21_V_per_m2": -5.23, "asymmetry": 0.02, "isotope": "61Ni", "quadrupole_coupling_size_MHz": 20.5, "highest_NQR_line_MHz": 10.2}, "Si1": {"Vzz_1e21_V_per_m2": 0.02}, "Si2": {"Vzz_1e21_V_per_m2": -0.05, "asymmetry": 0.0}}}, "ground_state": {"method": "r²SCAN", "program": "our DFT code", "energy_above_hull_meV_per_atom": 16, "magnetic_order": "ferromagnetic", "kind_of_order_is_decided_in_this_method": false}, "notes_on_the_results": {"notes": ["By Löwdin's projections, Cr's d orbitals hold 5.11 electrons, and dxy + dx²−y² − (dxz + dyz)/2 − dz² is +0.13, with z along the axis of Vzz. These counts move charge from anions to cations, so they compare only between sites with like neighbours, and to about 0.03 electron. A positive imbalance makes Vzz more positive, but uneven p orbitals, which aren't counted, often outweigh it.", "The gradient at Ni1, Ni2, Ni3, Ni4 and Ni5 is less sure than the known error says. In our repeats of gradients over 0.3 × 10²¹ V/m² that passed our other checks, our DFT code's and VASP's sizes differed by over a quarter at 17 of 48 sites of Ni and 12 of 44 of Ir, against 4% of all others.", "At Ni1, Ni2, Ni3, Ni4, Ni5, Si1 and Si2, a coarser mesh of k-points may change the gradient by up to a quarter, or by 0.04 × 10²¹ V/m² where it is small.", "At Si1 the asymmetry comes out as 0.00. Only Vzz is given as a value, and it shows only that the gradient is near zero, since in a metal so small a one may be mostly the k-mesh's noise.", "The remaining notes are on the crystal's structure and ground state.", "The magnetic order is undecided, since the lowest states are too close to rank with confidence."]}, "run_times": {"this_property": ["Our DFT code, r²SCAN single point with electric field gradients, 2 runs (16 atoms, spin-polarised): 85 s (512 k-points) and 2.8 min (1,176 k-points) on 16 vCPUs (AMD EPYC).", "Our DFT code, r²SCAN single point (16 atoms, 1,568 k-points, spin-polarised): 3.6 min on 16 vCPUs (AMD EPYC).", "Together these used 2.1 vCPU-hours."]}}